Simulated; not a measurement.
{"formula": "Sr2CoTaO6", "space_group": "Fm-3m", "property": "point defect", "of": {"defect": "W on Ta's site"}, "method": {"name": "HSE06 supercell at one k-point, with the atoms held where r²SCAN left them after a search in PBEsol, and corrected for its size", "program": "VASP 6.6.1, with our DFT code for the band gap and the permittivities, and pydefect 0.10.1 for the correction"}, "notes": ["Charges from +1 to −1 were calculated, in a supercell of 60 atoms whose images lie 9.5 Å apart. There, at one mean-value k-point, away from Γ, VASP relaxed nine defect structures with PBEsol, and then, with r²SCAN, the best at each charge that the defect held. A relaxation stops, often at its first step in the second functional, once it is predicted to gain under 4 meV more in the first or 8 meV in the second, and that gain is counted. One that runs out of steps may have up to 50 meV left. The size correction (after Kumagai and Oba) uses a static permittivity of 21.", "Only the nearest neighbours are listed, so longer bonds may be left out. The host's Co may turn high-spin beside a defect, which wasn't sought, so lower states may have been missed.", "HSE06 may make the gap of a non-magnetic compound of Co far too wide, as it does pyrite's by over 1 eV, so levels may lie nearer one edge or both than is given.", "The remaining notes are on the crystal's structure and ground state.", "The gap in r²SCAN is typically 20 to 30% too narrow, by our tests."], "caution": "Some of these results are doubtful; see the notes after them.", "structure": {"cell": {"a": 7.765}, "sites": [["Sr", "8c", 0.25, 0.25, 0.25], ["Co", "4a", 0, 0, 0], ["Ta", "4b", 0.5, 0.5, 0.5], ["O", "24e", 0.2461, 0, 0]], "relaxed_in": "r²SCAN", "starting_structure": "a calculated one from the Open Quantum Materials Database"}, "values": {"host_band_gap_eV": 3.98, "stable_charges": [1, 0], "further_charges_may_be_stable": true, "transition_levels": [{"charges": "+1/0", "above_valence_band_eV": 2.68, "below_conduction_band_eV": 1.3}]}, "ground_state": {"method": "r²SCAN", "program": "our DFT code", "energy_above_hull_meV_per_atom": 0, "magnetic_order": "none"}, "notes_on_the_results": {"notes": ["VASP then ran HSE06 on two of the defect's structures and on the perfect cell, with the atoms held. Those are the states that were stable in r²SCAN or might become so, with any other spin that lay lowest in PBEsol but that neither of the two could hold, and the hybrid hasn't tested any other charge. The valence-band top is the perfect cell's highest level, moved by r²SCAN's step from its k-point to the true top, and the gap of 4.0 eV is HSE06's by our DFT code. These values leave out spin–orbit coupling, which narrows the ground state's gap by 0.03 eV.", "As the Fermi level rises through the gap, the defect's charge goes from +1 to 0. (+1/0) lies 2.68 eV above the valence-band top and 1.30 eV below the conduction-band bottom. No negative state was found to be stable in the gap (but no starting structure put a second electron into the first one's distortion).", "Counting from the valence-band top, the study from r²SCAN's energies, in the same gap, has (+1/0) at 3.30 eV. That study's energy at a charge of 0 isn't plain r²SCAN's, whose self-interaction tends to spread a carrier. The trapped electron's energy is taken from its orbital, as calculated in the same structure without that carrier.", "At a charge of +1, it has 6 O at 1.92 Å, where Ta had 6 O at 1.97 Å. At a charge of 0, with one unpaired electron and 85% of the atoms' spin on one Co, it has 6 O at 1.85 to 1.93 Å, where Ta had 6 O at 1.97 Å.", "With self-interaction taken out, the study in r²SCAN traps an electron 0.68 eV from the conduction-band bottom, at a charge of 0. Methods can differ by half an eV or more on such a carrier, even on one structure.", "Where W has a partly filled d or f shell, its levels are less sure, since its structures and spins come from semilocal functionals, and a hybrid too can misplace such a shell. At a charge of −1 the extra electrons spread widely from each of the search's usual starting structures that settled in PBEsol, whose conduction band lies too low. So three distorted starting structures were relaxed again at a k-point where that band lies 0.19 eV higher. None gave a settled structure with those electrons localised in the gap. A DX centre isn't ruled out."], "on_the_method": {"known_error": "Twenty donors' levels were 0.13 eV from measured ones on average, but the eight deeper than 0.1 eV were 0.3 off and the worst 1.2."}}, "run_times": {"this_property": ["Our DFT code, r²SCAN single point (10 atoms, 5×5×5 k-mesh): 5 s on 4 vCPUs (AMD EPYC).", "Our DFT code, HSE06 single point with band energies (10 atoms, 5×5×5 k-mesh, bands at 1 k-point): 11 s on 16 vCPUs (AMD EPYC).", "Our DFT code, r²SCAN single point with band energies (10 atoms, 6×6×6 k-mesh, bands at 4 k-points): 6 s on 4 vCPUs (AMD EPYC).", "Our DFT code, r²SCAN DFPT Γ-point phonons, permittivity and Born charges with their ground state (10 atoms, 5×5×5 k-mesh, further k-points of its own for the field's response): 27 s on 16 vCPUs (AMD EPYC).", "pydefect, finite-size charge corrections, 16 runs: 2 to 4 s each on 4 vCPUs (AMD EPYC), summing to 47 s.", "Its runs, timed or not, include those on the perfect crystal, and the semilocal search for the defect's structures."]}}